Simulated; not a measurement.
{"formula": "Au2Zn2Al", "space_group": "Pmmn", "property": "optical response and colour of a metal", "method": {"name": "r²SCAN", "program": "dft", "known_error": "In our tests on 21 metals, its reflectance near 633 nm missed the measured one by 4 percentage points in the median, but by 19 to 28 in copper, TiN and AuAl₂, and in an earlier test by 38 in VN."}, "notes": ["The spectrum is that of independent particles, without local fields or spin–orbit coupling. The free electrons' damping isn't calculated, but taken as 0.1 eV. The transitions between bands are smeared by 0.1 eV, and their lifetimes, which would smooth peaks and dips, are left out.", "A reflectance is a flat surface's at normal incidence, and the colour is that of its mirror reflection in daylight. They and ε are means over polarisations. The film is free-standing and has that mean ε, and the sunlight is AM1.5G. The sphere is far smaller than the wavelength, and a value for a range is a mean over photon energy. The dip is the lowest clear local minimum from 390 to 750 nm, and its place is only rough.", "r²SCAN puts the filled d bands of Au too high, so any transitions from them begin too low, in a true metal by some tenths of an eV.", "The lowest plasmon is taken as the first energy at which ε₁ rises through zero with an ε₂ under 2, or under 5 if that zero is sharp. The strongest peak of energy loss can lie far higher. Over 8 eV ε₁ often grazes zero, so the plasmon can be many eV wide, and another zero could have counted. Its energy hasn't been tested against measurement."], "caution": "The crystal's structure or ground state is in some doubt; see the notes after the results.", "values": {"unscreened_plasma_energy_of_free_electrons_eV": 7.78, "least_unscreened_plasma_energy_over_polarisations_eV": 6.33, "polarisation_of_plasmon_and_onset": "along a", "lowest_plasmon_eV": 11.68, "interband_onset_eV": null, "reflectance_percent": {"450 nm": 57, "550 nm": 75, "633 nm": 81, "650 nm": 82}, "permittivity_at_633_nm": {"ε1": -19, "ε2": 10}, "dip_in_reflectance": {"wavelength_nm": 400, "reflectance_percent": 53}, "interband_ε2": {"0.5 eV": 72, "0.75 eV": 50, "1 eV": 40, "1.25 eV": 22, "1.5 eV": 13, "2 eV": 8.6, "3 eV": 9.5, "5 eV": 3.8}, "plasmonic_quality_−ε1/ε2_at_633_nm": 1.9, "colour_CIELAB": {"L*": 89, "a*": 0, "b*": 14, "C*": 14}, "sunlight_absorbed_by_an_opaque_piece_percent": 20, "daylight_through_a_10_nm_film_percent": 37, "width_of_hyperbolic_range_eV": 0.0, "absorption_of_a_small_sphere_in_water_um2_per_um3": {"400 to 700 nm": 21, "700 to 1350 nm": 1.7}, "mean_interband_ε2_from_800_to_2500_nm": 37}, "structure": {"origin_choice": 2, "cell": {"a": 4.349, "b": 4.358, "c": 9.111}, "sites": [["Au", "2a", 0.25, 0.25, 0.0226], ["Au", "2a", 0.25, 0.25, 0.6611], ["Zn", "2b", 0.25, 0.75, 0.501], ["Zn", "2b", 0.25, 0.75, 0.8127], ["Al", "2b", 0.25, 0.75, 0.1838]], "relaxed_in": "r²SCAN", "starting_structure": "a calculated one from the Alexandria database"}, "ground_state": {"method": "r²SCAN", "program": "dft", "energy_above_hull_meV_per_atom": 51, "magnetic_order": "none"}, "notes_on_the_results": {"notes": ["The free electrons' plasma energy is 7.78 eV (8.5 along a, 8.3 along b and 6.3 along c). The plasmon is given for light polarised along a, where the crystal conducts best. That polarisation's ε₁ first rises through zero at 7.95 eV, but with an ε₂ of 2.6 that is too damped to count as a plasmon. With such a loss a zero counts only if its width is under a fifth of its energy, and this one's width is more than that energy. The lowest zero that is sharp, or has little loss, is the plasmon at 11.68 eV.", "Up to 8 eV, the mean ε₂ of the transitions between bands has a local peak of 10 at 3.3 eV. For light polarised along a, the ε₂ of the transitions between bands is already over 1 at 0.3 eV, the lowest energy that is looked at, so no onset is given. A clear window, in which it stays under 1 just above the plasmon, is looked for only where the plasmon lies under 5 eV.", "At 633 nm, depending on the polarisation, it reflects 83% along a, 84% along b and 78% along c, a contrast of 6 points.", "The absorption of a small sphere of it in water has no strong, clear peak between 0.5 and 5 eV, but rises to 138 μm² per μm³ by 5 eV. The sphere's plasmon needs ε₁ near −3.5 and a small ε₂.", "From 7.69 eV to 7.94 eV, ε₁ is negative for one polarisation and positive for another, and that is the widest of several such stretches. But to count as hyperbolic it has to be larger in size than ε₂ in both, and no such range is 0.05 eV wide. Within that stretch it comes nearest at 7.73 eV, where ε is −0.08 + 2.5i along a, −0.02 + 2.7i along b and 0.07 + 2.2i along c.", "The remaining notes are on the crystal's structure and ground state.", "The crystal lies 51 meV per atom above another structure of this formula, one from our own calculations in space group P2_1/m."]}, "run_times": {"this_property": ["r²SCAN single point with independent-particle optics (10 atoms, 360 k-points, 180-point k-mesh for the optics, 120 bands, k·p interpolation between the k-points): 95 s on 4 vCPUs (Intel Xeon)."]}}